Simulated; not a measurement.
{"formula": "Sc6Ge2As3Te", "space_group": "C2/m", "property": "relaxed structure and formation energy", "method": {"name": "r²SCAN", "program": "dft", "known_error": "On compounds other than oxides and halides in our tests, it missed measured formation enthalpies by 0.06 eV per atom and volumes by 1.6% on average. Its competing phases and elements may have used any of our builds. Put on one zero, their energies agreed within 0.13 meV per atom in nine of ten, but about one magnetic run in fifty ended in another state."}, "notes": ["A learned potential took the relaxation's first steps, and DFT finished it. No distortion of lower symmetry was looked for, except any that an order of spins or orbitals brings, so the crystal may be unstable against one.", "The values with spin–orbit coupling rest on a further run, with no atom moved. All the others leave it out.", "The hull is built from a list of measured and predicted phases of these elements, in the same method. Most of those were relaxed by a learned potential and then loosely by DFT, which in a few left the potential's cell as it was.", "In our tests the cohesive energies of 22 transition metals missed by 0.4 eV per atom on average, and a compound carries its elements' errors in proportion.", "The states at the Fermi level are averaged over about 0.1 eV.", "A label such as Sc1 counts that element's sites, in the structure's order.", "The formation energy is relative to hcp Sc (ferromagnetic in r²SCAN, unlike the real metal; the moments lower that metal by about 40 meV per Sc atom), diamond Ge, black As (not its usual form) and trigonal Te.", "Our list of phases has no other structure of this formula, so none was compared."], "values": {"formation_energy_eV_per_atom": -1.273, "energy_above_hull_meV_per_atom": 78, "cohesive_energy_eV_per_atom": 4.84, "band_gap_eV": 0.0, "states_at_fermi_level_per_eV_per_atom": 0.29, "unenhanced_sommerfeld_coefficient_mJ_per_K2_per_mol_of_atoms": 0.69, "density_g_per_cm3": 4.94, "volume_Å3_per_atom": 21.5, "magnetic_order": "none", "formation_energy_with_spin_orbit_eV_per_atom": -1.273, "band_gap_with_spin_orbit_eV": 0.0, "states_at_fermi_level_with_spin_orbit_per_eV_per_atom": 0.29, "dimensions_of_bonding": 3, "is_polar": false, "nearest_neighbours_Å": {"Sc–As": 2.67, "Sc–Ge": 2.76, "Sc–Te": 2.9}, "neighbours": {"Sc1": "3 Ge (1 at 2.76 and 2 at 2.80 Å) and 3 As (2 at 2.77 and 1 at 2.80 Å)", "Sc2": "3 As (1 at 2.71 and 2 at 2.77 Å), 2 Ge at 2.79 Å and 1 Te at 2.91 Å [ScAs₃Te, with angles of 87, 89, 93 and 180°]", "Sc3": "3 As (2 at 2.67 and 1 at 2.77 Å), 1 Ge at 2.76 Å, 2 Te at 2.90 Å and 1 Sc at 3.68 Å", "Ge": "6 Sc (2 at 2.76, 2 at 2.79 and 2 at 2.80 Å) [octahedron, angles 87 to 95°]", "As1": "6 Sc (4 at 2.67 and 2 at 2.80 Å) [AsSc₆ octahedron]", "As2": "6 Sc (1 at 2.71 and 5 at 2.77 Å) [AsSc₆ octahedron, angles 87 to 96°]", "Te": "6 Sc (4 at 2.90 and 2 at 2.91 Å) [TeSc₆ octahedron, angles 84 to 96°]"}, "shortest_distances_of_other_pairs_Å": {"Ge–Ge": 3.87}, "lowest_mixture_of_other_formulas": [{"formula": "Sc3As2Te", "space_group": "P6_3/mmc", "share_of_atoms": 0.5, "formation_energy_eV_per_atom": -1.576, "structure_is_by_analogy": true}, {"formula": "ScGe", "space_group": "Cmcm", "share_of_atoms": 0.333, "formation_energy_eV_per_atom": -0.895, "structure_is_from": "the Materials Project"}, {"formula": "ScAs", "space_group": "Fm-3m", "share_of_atoms": 0.167, "formation_energy_eV_per_atom": -1.593, "structure_is_from": "the Materials Project"}], "energy_above_that_mixture_meV_per_atom": 78}, "structure": {"cell": {"a": 17.203, "b": 3.869, "c": 7.986, "beta": 103.88}, "sites": [["Sc", "4i", 0.1675, 0, 0.0881], ["Sc", "4i", 0.1744, 0, 0.5868], ["Sc", "4i", 0.4977, 0, 0.2289], ["Ge", "4i", 0.3328, 0, 0.1654], ["As", "2a", 0, 0, 0], ["As", "4i", 0.3366, 0, 0.666], ["Te", "2c", 0, 0, 0.5]], "relaxed_in": "r²SCAN", "before_relaxation": {"source": "a calculated one from the Alexandria database", "space_group": "C2/m", "cell": {"a": 17.251, "b": 3.863, "c": 8.019, "beta": 104.13}, "sites": [["Sc", "4i", 0.1666, 0, 0.0889], ["Sc", "4i", 0.1743, 0, 0.5858], ["Sc", "4i", 0.4979, 0, 0.2294], ["Ge", "4i", 0.3325, 0, 0.1649], ["As", "2a", 0, 0, 0], ["As", "4i", 0.3368, 0, 0.666], ["Te", "2c", 0, 0, 0.5]]}}, "notes_on_the_results": {"notes": ["Through its 3 As, Sc1 shares edges with 3 Sc, and corners with 9 Sc (Sc–As–Sc 88 to 180°). Through its 3 As and 1 Te, Sc2 shares edges with 5 Sc, and corners with 10 Sc (Sc–As/Te–Sc 88 to 180°). Through its 3 As and 2 Te, Sc3 shares edges with 8 Sc, and corners with 9 Sc (Sc–As/Te–Sc 89 to 180°). That count leaves out Ge.", "No lower state came from starting with parallel or opposed spins."]}, "run_times": {"relaxation_and_ground_state": ["The learned potential PET-MAD, first guess at the structure, which DFT may not use (12 atoms): 9 s on 4 vCPUs (AMD EPYC).", "r²SCAN single point, 6 runs (12 atoms): from 13 s (160 k-points, light settings) to 35 s (162 k-points, light settings) on 4 vCPUs (Intel Xeon), summing to 2.4 min.", "r²SCAN single point, 9 runs: from 8 s (12 atoms, 135 k-points, spin-polarised, light settings) to 62 s (24 atoms, 80 k-points, spin-polarised, light settings) on 16 vCPUs, summing to 3.2 min.", "r²SCAN relaxation (12 atoms, 160 k-points, 5 steps): 14 s on 16 vCPUs (AMD EPYC).", "r²SCAN single point with band energies (12 atoms, 200 k-points, bands at 282 k-points): 14 s on 16 vCPUs (AMD EPYC).", "r²SCAN single point with density of states (12 atoms, 80 k-points, 640-point k-mesh for the density of states): 26 s on 16 vCPUs (Intel Xeon).", "r²SCAN+SOC single point with density of states (12 atoms, 80 k-points, 640-point k-mesh for the density of states): 37 s on 16 vCPUs (AMD EPYC).", "Together these used 85 vCPU-minutes."]}}